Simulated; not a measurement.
{"formula": "Fr2RbAsCl6", "space_group": "Fm-3m", "property": "spin–orbit splittings at the band edges", "method": {"name": "r²SCAN with spin–orbit coupling", "program": "dft", "known_error": "In our tests on 11 semiconductors with no atom heavier than tellurium, r²SCAN's split-off energies were typically 5% under the measured ones (in Carrier and Wei, arXiv:cond-mat/0403409), while its gaps are usually too narrow, and its spin splittings have had only one test against measurement (Sakano et al., arXiv:1205.3005)."}, "notes": ["The bands, and so the gap, were made self-consistent with spin–orbit coupling, with no atom moved.", "The crystal has an inversion, which with time reversal keeps every level twofold, so no band's spins are split.", "The remaining notes are on the crystal's structure and ground state.", "Nearly all the compounds of Fr from which the hull is built are copies of like elements' compounds, so a missing competing phase is likelier than usual.", "The gap of a halide in r²SCAN+rVV10 is typically 25 to 35% too narrow, by our tests."], "caution": "Some of these results are doubtful; see the notes after them.", "values": {"r²SCAN_gap_without_the_coupling_eV": 3.68, "r²SCAN_gap_with_the_coupling_eV": 3.65, "valence_top_at": "L", "conduction_bottom_at": "L", "valence_spin_splitting_meV": 0, "valence_spin_splitting_coefficient_α_eV_Å": 0, "conduction_spin_splitting_meV": 0, "conduction_spin_splitting_coefficient_α_eV_Å": 0}, "structure": {"cell": {"a": 11.063}, "sites": [["Fr", "8c", 0.25, 0.25, 0.25], ["Rb", "4a", 0, 0, 0], ["As", "4b", 0.5, 0.5, 0.5], ["Cl", "24e", 0.2751, 0, 0]], "relaxed_in": "r²SCAN+rVV10", "starting_structure": "a guess, made by putting other elements into another crystal's structure, with its cell estimated from like compounds, by learned potentials and a fit to DFT's volumes"}, "ground_state": {"method": "r²SCAN+rVV10", "program": "dft", "energy_above_hull_meV_per_atom": 39, "magnetic_order": "none"}, "notes_on_the_results": {"notes": ["Without the coupling, the conduction edge at L has three levels within 427 meV. With it, the second pair of levels there lies 412 meV higher than the first, and the third 543 meV higher. The closest fit to one threefold level has a split-off energy of 245 meV. That doesn't count as a value, since levels so far apart may be unrelated, and fit by chance.", "Without the coupling, the valence edge isn't a threefold level that lies clear of the other bands, so it gets no split-off energy."]}, "run_times": {"this_property": ["r²SCAN single point, 2 runs (10 atoms): 8 s (3×3×3 k-mesh) and 13 s (5×5×5 k-mesh) on 4 vCPUs (Intel Xeon).", "r²SCAN single point with band energies, 2 runs (10 atoms, 3×3×3 k-mesh): 8 s (bands at 3 k-points) and 17 s (bands at 21 k-points) on 4 vCPUs (Intel Xeon).", "r²SCAN+SOC single point with band energies (10 atoms, 3×3×3 k-mesh, with a search for the band edges over many further k-points): 52 s on 16 vCPUs (Intel Xeon).", "Together these used 17 vCPU-minutes."]}}